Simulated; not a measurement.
{"property": "migration barrier of a dopant or an impurity", "host": "ZnO", "host_structure": "wurtzite", "guest": "P", "defect": "interstitial P", "charge": 5, "unpaired_electrons": 0, "choice_of_charge": "A rough first look in r²SCAN tried the charges +5, +3, +1 and −1. This one was taken as the lowest of those over part of the gap. It needn't be the stable one at a given Fermi level.", "definition": "The highest point of the lowest path that was found on which the guest can travel without end in at least one direction, counted from the defect's lowest form (a form is a relaxed local minimum), at a fixed charge and spin. As for diffusion in equilibrium, the path needn't pass through that form, though a guest that starts there has to get out of it first. The guest may take a host atom's site while that atom stays beside it (within 3.3 Å for the lowest form, unless the path has a lower one, and about 4.7 Å on the way, or 0.3 Å more in the larger cell). It leaves out the energy to form the defect, and any trapping at others.", "method": "Plane-wave PAW DFT in our DFT code, on the host's r²SCAN lattice, with the supercell fixed and all atoms free. Forms were relaxed from many starts and joined by climbing-image elastic bands, in r²SCAN at 420 eV, in 96 sites with one mean-value k-point. The search then went on from its low forms and hops in 300 sites with one mean-value k-point. In all it took 175 relaxations and 129 bands in r²SCAN. r²SCAN's barrier is from single points on the deciding structures, at 520 eV with 2×2×2 k-points. HSE06's adds to each of those the change from r²SCAN to HSE06 in the 96-site cell, where both relaxed the forms and the bands. HSE06 had no search of its own. The barrier has no spin polarisation. Single points at 420 eV, with the searches' k-points, then tested the lowest form and the highest saddle against r²SCAN's triplet and, if that lay under 2.5 eV above, against a start with opposite spins. Warnings about magnetism can come from those. A charged cell has a uniform background, and no correction, which would nearly cancel in a barrier. There is no zero-point, thermal, spin–orbit or added dispersion term.", "known_errors": "Against measured barriers of interstitials, r²SCAN missed 13 in covalent semiconductors, mostly silicon, by 0.11 eV on average (at worst 0.75 too low); 5 of H, Li and He in TiO₂, SnO₂ and In₂O₃ by 0.42 eV on average (at worst 1.15 too low); and 10 loosely measured ones, most in nitrides, by 0.43 eV on average (at worst 1.15 too low). HSE06 did about as well. None was of a halogen or in HfO₂, ZrO₂ or Al₂O₃, and a measured barrier can include trapping or be along a harder direction. The search can miss a lower form or path. A second one, with other random starts and twice the effort, moved 3 of 97 barriers by over 0.1 eV. VASP, on the same structures, came within 0.02 eV of 18 r²SCAN barriers of closed-shell defects in hosts with a gap, on average, and 0.11 at worst.", "doubts": ["Some of these results are doubtful; see the notes after them."], "migration_barrier_eV": {"r2SCAN": 2.78, "HSE06": 2.83}, "r2SCAN_barrier_is_for_travel": "in all three dimensions, to within about 0.05 eV", "directions": {"about": "These are r²SCAN's as relaxed, and those by extent count from form A. Directions and planes are in the conventional cell, and stand for their equivalents, which together may span more dimensions than one path does. All but the lowest had a lighter search, and so are upper bounds.", "r2SCAN_barriers_by_extent_of_travel_eV": {"within the (0 0 1) plane": 2.78, "in all three dimensions": 2.81}, "if_it_never_rests_on_a_host_site": {"r2SCAN_barrier_eV": 1.87, "from_a_form_whose_r2SCAN_energy_is_eV": 0.94, "which_is": "P between the sites, with a displaced Zn atom 2.7 Å from it. Nearest to the guest are 4 O at 1.54 to 1.59 Å."}}, "path": {"about": "Structures and energies here are r²SCAN's as relaxed, before the final single points, and energies count from form A. A letter stands for all of a form's copies by symmetry, and a hop may be taken either way. Up to five of the lowest forms are listed, with those on the path. Other atoms than those named may lie well off their sites.", "forms": {"A": {"r2SCAN_energy_eV": 0.0, "is": "P on a site of Zn, with a displaced Zn atom 4.6 Å from it. Nearest to the guest are 4 O at 1.56 to 1.57 Å."}, "B": {"r2SCAN_energy_eV": 0.25, "is": "P on a site of Zn, with a displaced Zn atom 2.7 Å from it. Nearest to the guest are 4 O at 1.56 Å."}, "C": {"r2SCAN_energy_eV": 0.94, "is": "P between the sites, with a displaced Zn atom 2.7 Å from it. Nearest to the guest are 4 O at 1.54 to 1.59 Å."}, "D": {"r2SCAN_energy_eV": 1.39, "is": "P between the sites. Nearest to the guest are 4 O at 1.55 to 1.57 Å."}, "E": {"r2SCAN_energy_eV": 1.64, "is": "P between the sites. Nearest to the guest are 4 O at 1.54 to 1.56 Å."}, "F": {"r2SCAN_energy_eV": 1.66, "is": "P between the sites, with a displaced Zn atom 2.8 Å from it. Nearest to the guest are 4 O at 1.54 to 1.57 Å."}}, "hops": [{"hop": 1, "between": ["B", "A"], "largest_moves": "Zn by 1.8 Å and Zn by 1.4 Å", "r2SCAN_energies_along_it_eV": [0.25, 0.33, 0.45, 0.34, 0.08, 0.0]}, {"hop": 2, "between": ["A", "E"], "largest_moves": "Zn by 2.9 Å, P by 1.5 Å and Zn by 1.3 Å", "r2SCAN_energies_along_it_eV": [0.0, 0.44, 0.56, 2.78, 1.91, 1.74, 1.64], "is_the_highest": true}, {"hop": 3, "between": ["D", "E"], "largest_moves": "P by 1.2 Å and Zn by 1.0 Å", "r2SCAN_energies_along_it_eV": [1.39, 1.5, 2.12, 2.61, 2.52, 1.91, 1.64]}], "a_sequence_of_hops_that_repeats": [1, 2, 3, 3, 2, 1], "at_the_highest_saddle": "Nearest to the guest are 4 O at 1.57 to 1.72 Å and 1 O at 2.06 Å.", "in_HSE06": "Its value is from another path than this one, which comes close in r²SCAN."}, "r2SCAN_as_relaxed_by_sites_in_the_supercell_eV": {"96": 2.33, "300": 2.78, "96, for the larger cell's form and saddle": 2.93}, "structures": {"about": "The cells are the host's r²SCAN ones. The atoms are those within 4.5 Å of the guest, in Å from it, as r²SCAN relaxed them. The saddle needn't lie beside the lowest form.", "space_group": "P6_3mc (186)", "conventional_cell_ang": [[3.235, 0.0, 0.0], [-1.618, 2.802, 0.0], [0.0, 0.0, 5.211]], "supercell_ang": [[0.0, 0.0, -15.634], [8.088, -14.008, 0.0], [-8.088, -14.008, 0.0]], "lowest_form": ["P 0.00 0.00 0.00", "O 0.02 1.47 -0.53", "O -1.32 -0.67 -0.48", "O 1.23 -0.79 -0.54", "O 0.01 0.00 1.57", "Zn -1.61 -2.50 -1.06", "Zn 0.00 1.99 2.60", "Zn 1.70 2.81 -0.02", "Zn 1.72 -0.98 2.62", "Zn -1.73 -1.02 2.61", "Zn 1.54 -2.95 0.02", "O 0.02 0.00 -3.34", "Zn -1.75 2.85 -0.02", "Zn -3.35 0.08 0.01", "Zn 1.61 -0.95 -2.79", "Zn 3.36 0.05 -0.01", "Zn -0.02 1.85 -2.80", "O 3.22 0.00 1.91", "O -1.63 2.77 1.91", "O 1.62 2.79 1.92", "O 1.60 -2.80 1.94", "O -3.22 -0.01 1.94", "O 3.22 1.84 -0.71", "O -3.24 1.85 -0.71", "O -0.12 -3.77 -0.65", "Zn -1.66 -0.86 -3.38", "O -1.61 -2.88 2.13", "O -1.63 -2.80 -3.07"], "highest_saddle": ["P 0.00 0.00 0.00", "O -1.04 -0.94 -0.69", "O 0.52 1.08 -1.04", "O 0.43 -0.55 1.43", "O -0.96 1.19 0.80", "O 1.53 -1.18 -0.71", "Zn 0.42 1.43 2.28", "Zn 0.27 -1.88 -2.02", "Zn -1.48 2.36 -0.66", "Zn -1.43 -1.53 2.19", "Zn -3.08 -0.45 -0.48", "Zn 2.06 2.35 -0.47", "O 1.93 2.30 1.48", "Zn 2.08 -1.51 2.17", "O -3.00 -0.65 1.47", "Zn 0.32 1.24 -3.18", "Zn 3.42 -0.48 -0.53", "O -3.02 1.35 -1.22", "O 0.25 -0.70 -3.61", "Zn 1.95 -3.22 -0.37", "O 3.55 -0.49 1.46", "Zn -1.40 -3.61 -0.35", "O -1.32 -3.35 1.52", "Zn -3.13 1.15 2.12", "O 3.56 1.36 -1.17", "O 0.25 -3.77 -1.33", "O 1.91 -3.34 1.55", "O 0.28 1.34 4.14", "Zn 3.60 1.36 2.11", "O -1.29 2.21 -3.67"]}, "notes_on_the_results": {"doubts": ["r²SCAN's barrier changed by +0.45 eV from the smaller supercell to the larger, so it may not be converged in the cell's size.", "In r²SCAN another form that isn't compact lies up to 0.2 eV below the one that the barrier counts from. It isn't the zero here, so the barrier may be too low by that much, or the defect may break up before it travels."]}, "warnings_in_any_run_including_those_set_aside": {"cutoff_below_recommended": "The cutoff of 420 eV is below the recommended 500 eV.", "lost_moment": "An atom or the cell lost its initial magnetic moment.", "neb_end_point": "The last end point is at least 0.147 eV higher than another geometry on the same side of the energy maximum, so the barrier from this end point is underestimated."}, "run_times": ["a first look at one charge, with several r²SCAN relaxations side by side, in our DFT code (97 atoms): 541 s on 16 vCPUs (AMD EPYC).", "a stretch of the search, which is many r²SCAN relaxations and elastic bands, in our DFT code, 8 runs (97 to 301 atoms): 4,408 to 7,405 s each on 16 vCPUs (AMD EPYC).", "r²SCAN single point, in our DFT code, 2 runs (97 atoms): 19 to 27 s each on 16 vCPUs (AMD EPYC).", "r²SCAN single point, at the higher cutoff and on the finer mesh, in our DFT code, 6 runs (301 atoms): 441 to 512 s each on 16 vCPUs (AMD EPYC).", "relaxations in r²SCAN and then in HSE06, in our DFT code (97 atoms): 87 s on 16 vCPUs (AMD EPYC).", "elastic bands in r²SCAN and then in HSE06, with their ends' relaxations, in our DFT code, 5 runs (97 atoms): 450 to 614 s each on 16 vCPUs (AMD EPYC).", "HSE06 single point, in our DFT code (97 atoms): 84 s on 16 vCPUs (AMD EPYC).", "r²SCAN single points that test a closed shell against spin-polarised states, in our DFT code (301 atoms): 831 s on 16 vCPUs (AMD EPYC).", "r²SCAN and HSE06 single points that test a closed shell against spin-polarised states, in our DFT code, 2 runs (97 atoms): 356 to 550 s each on 16 vCPUs (AMD EPYC)."]}